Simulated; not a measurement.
{"film": "hydrogenated amorphous silicon carbide (SiC:H) with 42% H", "guest": "Ru", "method": "Plane-wave PAW DFT in our DFT code, at Γ, in fixed periodic cells with one added atom of the guest. Many starts were proposed by a learned potential, and r²SCAN found every structure here, with a cutoff of 330 eV, coarse grids and a held total spin. Energies are single points at those structures, with a free spin and the program's search for lower electronic states, in r²SCAN, r²SCAN+rVV10 and PBEsol at 570 eV, and in HSE06 and DD-PBE0 at 510 eV. (The cutoffs are smooth, and the program's warnings quote their upper ends, 10% higher.) Another method may prefer another site, spin or path than r²SCAN's. DD-PBE0 is PBE0 with 1/ε∞ of exact exchange, here 0.24. A full shell with a wide gap was tested for a magnetic state only in r²SCAN. There is no spin–orbit coupling, and no thermal or zero-point term. A cell's highest filled and lowest empty Kohn–Sham levels are given where they lie at the guest, shifted for its images, which can put them outside the gap.", "cells": "The film is modelled by 5 periodic cells, with no surface, which were chosen from 12 for a low energy and a wide gap. Each was built from chosen groups, with no dangling bond, by Wooten, Winer and Weaire's bond switching on our own rough springs, at a chosen 1.95 g/cm³, so its chemistry is assumed, and a deposited film has more defects. The learned potential PET-MAD-S 1.6 then relaxed each, with or without a brief anneal, and kept whichever of 70 or more local disturbances lowered it, and r²SCAN+rVV10 relaxed it to zero stress. This record uses 3 of them.", "check_against_measurements": "We found no measured energy of solution or charge level to check these against. Ten ions' bonds in silica, two silicate glasses and As₂Se₃ were a mean of 3.7% from those in X-ray absorption, and mostly too long, which missed our mark of 3%. The measured ions have compensating charges nearby, which these lack, and six are in a glass of another composition.", "known_errors": "Cells scatter by a median 0.14 eV, and in 10 trials another seed's first search moved the stablest energy by a mean of 0.15 eV (each about 6% of a typical one), and at worst by 0.65 eV. In cells four times as large, 9 energies at charge +1 moved by a mean of 0.02 eV (about 1%), 16 at +2 by 0.10 eV (2%), and 10 at higher charges by 0.25 eV (5%), and at worst by 0.53 eV. About a tenth of charged sites have a potential that is centred away from the guest, and can be further off. VASP's r²SCAN, at the same structures, differed from 21 energies of solution by a mean of 0.04 eV (1.5%). A search twice as hard found a site over 0.1 eV lower for 16 of 81 charges, and ended that much higher for 3. Real films have rarer and deeper sites, and other defects, than a few small cells do, and their density may differ.", "film_alone": {"atoms_in_a_cell": {"Si": 40, "C": 44, "H": 60}, "density_g_per_cm3": 1.98, "r²SCAN_permittivity_at_Γ_as_a_median_of_three_cells": {"static": 5.76, "optical": 4.25}, "gap_at_Γ_eV": {"r²SCAN": 3.09, "r²SCAN+rVV10": 3.06, "PBEsol": 2.67, "HSE06": 3.7, "DD-PBE0": 4.37}}, "definitions": "An energy of solution is that of moving one atom from its own crystal (hcp Ru, relaxed in each semilocal method on a dense mesh), or from the vacuum, to the lowest site found in a cell. Any electrons go to or from the middle of that method's gap. A real contact sets another Fermi level, and each eV higher adds the charge × 1 eV, so a negative energy needn't mean that the metal dissolves. A charge is the whole cell's, and needn't be the guest's oxidation state. Its images are corrected by Kumagai and Oba's scheme. Charges from −1 to +3 were tried. A learned potential relaxed over 100 starts in a cell, in its voids and its bonds, and at each charge r²SCAN relaxed the lowest few and some others. In cell 3 r²SCAN also started from low sites found there for Rh. In cell 1 r²SCAN also started from low sites found there for Ir. The guest replaces no atom, so a slow reaction with the film could end lower. A charge has values only if r²SCAN leaves no loose electron, hole or spin in the film in at least half of the cells, though the film's own bonds may take up or give a pair of electrons. A level under 0 or over the gap lies in a band. Two of the film's atoms count as bonded up to 0.33 Å over their covalent radii's sum, unless both are Si, Ge, B or P and they share two or more N, O or C neighbours. A bond is listed as broken or made only if their distance also changes by over 0.5 Å, and a metal's contacts with metals, Si or Ge aren't listed.", "stablest_charge_at_mid-gap": {"r²SCAN": "0", "r²SCAN+rVV10": "0", "PBEsol": "0", "HSE06": "0", "DD-PBE0": "0"}, "its_mean_energy_of_solution_eV": {"from_its_crystal": {"r²SCAN": 0.83, "r²SCAN+rVV10": 0.84, "PBEsol": 0.85}, "from_the_free_atom": {"r²SCAN": -5.44, "r²SCAN+rVV10": -5.83, "PBEsol": -6.92, "HSE06": -4.67, "DD-PBE0": -4.68}}, "references'_moments_μB": {"the_free_atom": 4.0}, "mean_charge_levels_over_the_valence_edge_eV": {"r²SCAN": {"+2/0": 0.04, "0/−1": 1.99}, "r²SCAN+rVV10": {"+2/0": 0.04, "0/−1": 1.98}, "PBEsol": {"+2/0": -0.05, "0/−1": 1.96}, "HSE06": {"+2/0": 0.4, "0/−1": 2.46}, "DD-PBE0": {"+2/0": 0.73, "0/−1": 2.79}}, "methods_agree_on": {"the_stablest_charge": true, "the_sign_from_its_crystal": true, "the_sign_from_the_free_atom": true}, "by_charge": {"−1": {"mean_from_its_crystal_eV": {"r²SCAN": 1.28, "r²SCAN+rVV10": 1.29, "PBEsol": 1.47}, "mean_from_the_free_atom_eV": {"r²SCAN": -4.99, "r²SCAN+rVV10": -5.38, "PBEsol": -6.3, "HSE06": -4.06, "DD-PBE0": -4.08}, "r²SCAN_lowest_sites": {"cell 1": {"from_its_crystal_eV": 1.54, "charge_correction_in_that_eV": 0.28, "film's_bonds_changed": {"broken": {"Si–C": 2, "Si–H": 1}, "made": {"Si–C": 1, "C–H": 1}}, "neighbours_Å": "Si 2.26, Si 2.27, Si 2.35, Si 2.50", "guest's_Bader_charge_e": -1.31, "cell's_moment_μB": 1.0, "guest's_Hirshfeld_moment_μB": 0.6, "highest_filled_level": {"over_the_film's_valence_edge_eV": 2.28, "share_on_the_guest": 0.37}, "lowest_empty_level": {"over_the_film's_valence_edge_eV": 3.25, "share_on_the_guest": 0.29}, "atoms_within_3.6_Å_of_the_guest_xyz": "Si -0.78 -1.97 0.80; Si -0.40 2.14 0.61; Si -1.70 -0.02 -1.63; Si -0.91 0.25 2.32; H 2.17 -0.49 1.19; H 1.33 -2.28 -0.52; H 1.64 -0.68 -2.30; H 2.72 -1.02 -0.42; H 1.17 1.61 -2.18; C 0.47 -2.94 -0.35; C 3.01 -0.48 0.48; H 3.19 0.54 0.16; C -1.02 -1.37 -2.87; C -1.35 2.14 2.23; H -1.00 -2.29 -2.27; H 2.22 2.51 0.68; H 1.15 -2.46 2.08; H 0.10 -3.15 -1.35; C 1.31 3.10 0.66; C 0.10 -2.59 2.37; C -2.63 -2.33 0.69"}, "cell 2": {"from_its_crystal_eV": 1.21, "charge_correction_in_that_eV": 0.3, "film's_bonds_changed": {"broken": {"Si–C": 2, "Si–Si": 1, "C–H": 1}, "made": {"Si–C": 2}}, "neighbours_Å": "H 1.60, H 1.69, C 2.20, Si 2.27, Si 2.37, C 2.39, Si 2.46", "cell's_moment_μB": 1.0, "guest's_Hirshfeld_moment_μB": 0.39, "highest_filled_level": {"over_the_film's_valence_edge_eV": 2.43, "share_on_the_guest": 0.25}, "lowest_empty_level": {"over_the_film's_valence_edge_eV": 3.2, "share_on_the_guest": 0.26}, "atoms_within_3.6_Å_of_the_guest_xyz": "H 0.74 -0.99 -1.02; H 0.40 1.16 -1.16; C -0.03 -1.46 1.64; Si -2.18 0.34 0.57; Si -0.43 2.30 -0.20; Si -1.27 -1.23 -1.58; C -1.05 1.55 1.49; Si 0.14 0.19 2.45; H 2.44 0.95 0.28; H 2.65 -0.62 -0.30; C 3.14 0.34 -0.31; H 1.74 0.68 -2.71; H 0.51 3.37 0.19; Si -1.51 -2.55 1.88; C -2.06 -0.14 -2.93"}, "cell 3": {"from_its_crystal_eV": 1.08, "charge_correction_in_that_eV": 0.28, "film's_bonds_changed": {"broken": {"Si–C": 2, "Si–H": 3}, "made": {"Si–C": 1, "Si–H": 2}}, "neighbours_Å": "H 1.56, H 1.70, H 2.16, H 2.23, Si 2.24, Si 2.45", "cell's_moment_μB": 1.0, "guest's_Hirshfeld_moment_μB": 0.02, "atoms_within_3.6_Å_of_the_guest_xyz": "H -0.88 0.95 -0.87; H 1.60 -0.18 -0.54; H -0.57 -1.46 1.49; H 0.57 -1.67 -1.37; Si 0.24 1.44 1.70; Si 1.41 1.54 -1.02; Si -2.07 0.30 1.27; H -1.19 -1.97 -1.18; C -0.21 -2.45 -1.28; C 0.07 -2.31 1.82; H 1.07 -1.90 1.99; H 2.92 -0.22 1.16; C -1.15 0.87 2.90; H 1.83 1.25 -2.44; H -2.69 0.76 -1.91; H -0.61 1.43 -3.01; Si 0.26 -3.45 0.29; H 2.48 -0.90 -2.28"}}}, "0": {"mean_from_its_crystal_eV": {"r²SCAN": 0.83, "r²SCAN+rVV10": 0.84, "PBEsol": 0.85}, "mean_from_the_free_atom_eV": {"r²SCAN": -5.44, "r²SCAN+rVV10": -5.83, "PBEsol": -6.92, "HSE06": -4.67, "DD-PBE0": -4.68}, "r²SCAN_lowest_sites": {"cell 1": {"from_its_crystal_eV": 1.02, "film's_bonds_changed": {"broken": {"Si–Si": 1, "Si–C": 2, "Si–H": 1}, "made": {"Si–C": 1, "C–H": 1}}, "neighbours_Å": "Si 2.28, Si 2.29, Si 2.41, Si 2.54", "guest's_Bader_charge_e": -1.25, "cell's_moment_μB": 0, "lowest_empty_level": {"over_the_film's_valence_edge_eV": 2.02, "share_on_the_guest": 0.38}, "atoms_within_3.6_Å_of_the_guest_xyz": "Si -0.82 -2.01 0.70; Si -0.43 2.16 0.66; Si -1.77 -0.06 -1.63; H 2.15 -0.47 1.24; Si -0.96 0.29 2.33; H 1.32 -2.31 -0.51; H 1.57 -0.65 -2.29; H 1.10 1.53 -2.15; H 2.66 -1.04 -0.39; C 0.45 -2.97 -0.41; C 2.97 -0.48 0.50; H 3.16 0.54 0.16; C -1.05 -1.37 -2.86; H 1.13 -2.43 2.03; C 1.28 3.07 0.68; H -1.00 -2.30 -2.30; C -1.39 2.15 2.25; H 2.20 2.51 0.71; C 0.07 -2.54 2.29; H 0.14 -3.16 -1.43; C -2.66 -2.33 0.65"}, "cell 2": {"from_its_crystal_eV": 0.38, "film's_bonds_changed": {"broken": {"Si–C": 2, "Si–Si": 1, "C–H": 1}, "made": {"Si–C": 2}}, "neighbours_Å": "H 1.61, H 1.69, C 2.18, Si 2.30, C 2.40, Si 2.56", "cell's_moment_μB": 0, "lowest_empty_level": {"over_the_film's_valence_edge_eV": 2.36, "share_on_the_guest": 0.25}, "atoms_within_3.6_Å_of_the_guest_xyz": "H 0.57 -1.01 -1.12; H 0.24 1.14 -1.22; C -0.09 -1.43 1.64; Si -2.19 0.33 0.64; Si -0.48 2.31 -0.16; Si -1.26 -1.26 -1.57; C -1.04 1.52 1.54; Si 0.04 0.17 2.55; H 2.52 -0.60 -0.19; H 2.37 1.04 0.38; C 3.01 0.37 -0.23; H 1.68 0.68 -2.66; H 0.52 3.31 0.22; C -2.06 -0.13 -2.86; C -2.89 -1.90 -0.84; Si -1.57 -2.55 1.92"}, "cell 3": {"from_its_crystal_eV": 1.09, "film's_bonds_changed": {"broken": {"Si–H": 1}}, "neighbours_Å": "H 1.59, H 1.62, H 1.70, H 2.04, H 2.15, Si 2.36", "cell's_moment_μB": 0, "lowest_empty_level": {"over_the_film's_valence_edge_eV": 2.31, "share_on_the_guest": 0.26}, "atoms_within_3.6_Å_of_the_guest_xyz": "H -0.23 0.99 -1.22; H 1.59 -0.21 -0.20; H -1.69 0.02 -0.21; H -0.59 -1.30 1.46; H 0.58 -1.52 -1.40; Si 0.26 1.46 1.84; Si 0.99 2.11 -0.39; H -1.19 -1.88 -1.25; Si -2.20 0.44 1.32; C -0.19 -2.31 -1.32; C 0.08 -2.15 1.76; H 1.08 -1.74 1.93; H 2.96 -0.08 1.15; C -0.04 3.10 1.01; C -1.28 1.15 2.85; Si 0.28 -3.33 0.24; H 2.21 -0.59 -2.51; H -2.65 0.97 -1.96; H -0.64 1.64 -3.06"}}}, "+1": {"mean_from_its_crystal_eV": {"r²SCAN": 2.47, "r²SCAN+rVV10": 2.45, "PBEsol": 2.44}, "mean_from_the_free_atom_eV": {"r²SCAN": -3.81, "r²SCAN+rVV10": -4.22, "PBEsol": -5.33, "HSE06": -3.1, "DD-PBE0": -3.11}, "r²SCAN_lowest_sites": {"cell 1": {"from_its_crystal_eV": 2.66, "charge_correction_in_that_eV": 0.24, "film's_bonds_changed": "none", "neighbours_Å": "H 1.67, H 1.67, H 2.09, Si 2.22, C 2.27, Si 2.33", "cell's_moment_μB": 1.0, "guest's_Hirshfeld_moment_μB": 0.6, "highest_filled_level": {"over_the_film's_valence_edge_eV": -0.14, "share_on_the_guest": 0.37}, "lowest_empty_level": {"over_the_film's_valence_edge_eV": 0.97, "share_on_the_guest": 0.45}, "atoms_within_3.6_Å_of_the_guest_xyz": "H 0.98 0.82 1.07; H 1.45 -0.81 -0.10; H -0.10 -2.00 0.59; Si 0.93 -0.80 -1.85; C -2.10 0.83 -0.24; Si -0.92 1.39 -1.62; Si 0.58 2.32 0.14; H -2.00 1.33 0.73; H 2.83 -0.07 1.04; Si -2.90 -0.89 -0.13; C -0.42 -3.06 0.66; H -1.15 2.57 1.94; C -0.24 3.08 -1.52; C -2.48 -1.97 -1.64; C -1.29 0.64 -3.27; C -0.21 3.10 1.77"}, "cell 2": {"from_its_crystal_eV": 2.19, "charge_correction_in_that_eV": 0.23, "film's_bonds_changed": {"broken": {"Si–C": 2, "Si–Si": 1, "C–H": 1}, "made": {"Si–C": 2}}, "neighbours_Å": "H 1.61, H 1.76, C 2.06, Si 2.31, C 2.44", "cell's_moment_μB": 1.0, "guest's_Hirshfeld_moment_μB": 0.61, "lowest_empty_level": {"over_the_film's_valence_edge_eV": -0.21, "share_on_the_guest": 0.46}, "atoms_within_3.6_Å_of_the_guest_xyz": "H 0.58 -0.96 -1.15; H 0.54 1.43 -0.87; C 0.04 -1.26 1.63; Si -2.16 0.48 0.65; Si -1.24 -1.22 -1.66; C -0.95 1.64 1.53; Si -0.41 2.51 -0.10; Si 0.14 0.36 2.58; H 2.60 -0.47 -0.18; H 2.46 1.16 0.39; C 3.09 0.50 -0.22; H 1.70 0.83 -2.60; Si -1.50 -2.39 1.90; C -2.84 -1.79 -0.88; C -1.97 0.00 -2.88; H 0.56 3.53 0.28; C -3.37 1.15 -0.51"}, "cell 3": {"from_its_crystal_eV": 2.55, "charge_correction_in_that_eV": 0.26, "film's_bonds_changed": {"broken": {"Si–C": 1, "Si–H": 1}, "made": {"Si–H": 1}}, "neighbours_Å": "H 1.72, H 1.84, C 2.27, Si 2.35, Si 2.44, C 2.77", "cell's_moment_μB": 1.0, "guest's_Hirshfeld_moment_μB": 0.58, "highest_filled_level": {"over_the_film's_valence_edge_eV": -0.25, "share_on_the_guest": 0.24}, "lowest_empty_level": {"over_the_film's_valence_edge_eV": 0.68, "share_on_the_guest": 0.43}, "atoms_within_3.6_Å_of_the_guest_xyz": "H 1.10 -1.27 -0.33; H -1.15 -1.31 0.59; Si 2.09 0.08 -0.72; C -0.15 1.53 1.67; Si 0.45 -0.04 2.30; H -0.49 -0.08 -2.39; Si 0.53 2.24 -0.82; C -1.45 2.29 -0.57; Si -1.96 1.69 1.28; H -2.58 -0.78 -1.35; Si -2.11 -1.17 1.88; C -1.00 0.63 -3.07; H 2.54 -0.18 -2.12; H 0.67 -3.21 -0.75; Si -2.35 1.52 -2.08; C -1.06 -0.58 3.30; C 3.47 0.68 0.32; C -3.27 0.17 1.46"}}}, "+2": {"mean_from_its_crystal_eV": {"r²SCAN": 3.84, "r²SCAN+rVV10": 3.82, "PBEsol": 3.63}, "mean_from_the_free_atom_eV": {"r²SCAN": -2.43, "r²SCAN+rVV10": -2.85, "PBEsol": -4.14, "HSE06": -1.76, "DD-PBE0": -1.77}, "r²SCAN_lowest_sites": {"cell 1": {"from_its_crystal_eV": 3.31, "charge_correction_in_that_eV": 0.77, "film's_bonds_changed": {"broken": {"Si–Si": 2, "Si–H": 2, "Si–C": 2}, "made": {"Si–H": 2, "Si–C": 1, "C–H": 1}}, "neighbours_Å": "Si 2.28, Si 2.31, Si 2.41, Si 2.50", "guest's_Bader_charge_e": -1.22, "cell's_moment_μB": 0, "lowest_empty_level": {"over_the_film's_valence_edge_eV": 1.06, "share_on_the_guest": 0.37}, "atoms_within_3.6_Å_of_the_guest_xyz": "Si -0.78 -2.04 0.66; Si -0.42 2.17 0.64; Si -1.76 -0.05 -1.64; Si -0.89 0.33 2.31; H 2.39 -0.08 1.42; H 1.21 -2.38 -0.86; H 2.39 -1.44 0.27; H 1.08 1.51 -2.17; H 1.62 -0.65 -2.31; C 2.95 -0.57 0.62; H 3.08 0.11 -0.22; C 0.40 -3.03 -0.49; C -1.01 -1.34 -2.88; H 1.15 -2.43 1.98; H -0.95 -2.27 -2.32; C 1.29 3.06 0.66; H 2.21 2.48 0.69; C 0.10 -2.54 2.26; C -1.37 2.18 2.24"}, "cell 2": {"from_its_crystal_eV": 4.1, "charge_correction_in_that_eV": 1.01, "film's_bonds_changed": {"broken": {"Si–C": 1, "Si–H": 1}, "made": {"Si–H": 1}}, "neighbours_Å": "H 1.56, H 1.65, H 1.79, C 2.15, H 2.26, Si 2.30", "cell's_moment_μB": 0, "lowest_empty_level": {"over_the_film's_valence_edge_eV": -0.06, "share_on_the_guest": 0.38}, "atoms_within_3.6_Å_of_the_guest_xyz": "H -0.21 1.04 1.14; H -0.98 1.27 -0.39; H -0.97 -0.69 1.33; C 0.95 0.33 -1.89; H 0.74 -1.97 -0.84; Si 1.86 1.05 0.86; C 0.87 -2.33 0.19; Si -0.18 1.76 -1.88; Si -0.69 -2.33 1.31; H -1.32 -2.20 -1.70; H -0.38 0.05 3.09; H 1.39 1.56 2.41; Si 0.34 -0.97 -3.10; C 2.95 -0.26 1.63; Si 2.77 -1.86 0.56; H -3.05 1.25 0.92; H 0.43 -1.49 3.08; C -1.30 -1.79 -2.72; H -2.96 -1.93 0.34"}, "cell 3": {"from_its_crystal_eV": 4.12, "charge_correction_in_that_eV": 1.03, "film's_bonds_changed": {"broken": {"Si–C": 1, "Si–H": 1}}, "neighbours_Å": "H 1.67, H 1.90, C 2.20, Si 2.21, H 2.32, Si 2.39, Si 2.44, C 2.46", "cell's_moment_μB": 0, "lowest_empty_level": {"over_the_film's_valence_edge_eV": -0.07, "share_on_the_guest": 0.33}, "atoms_within_3.6_Å_of_the_guest_xyz": "H 1.03 -1.30 0.14; H -1.15 -1.36 0.66; C -0.10 1.37 1.73; Si 2.12 -0.02 -0.62; H -0.34 -0.26 -2.28; Si 0.65 2.16 -0.79; Si 0.46 -0.19 2.39; C -1.33 2.01 -0.48; Si -1.93 1.51 1.40; H -2.56 -1.01 -1.26; C -0.90 0.42 -2.97; Si -2.11 -1.34 1.95; H 2.50 -0.51 -1.97; Si -2.28 1.29 -2.01; H 0.71 -3.38 -0.68; C -3.24 -0.17 -1.46; C 1.72 3.11 0.36; C 3.52 0.55 0.38; C -1.02 -0.76 3.36"}}}}, "charges_with_no_value": {"+3": "In r²SCAN a hole lies in the film, or in a new bond between its anions, in most or all of the cells."}, "doubts": ["Some of these results are doubtful; see the notes after them."], "notes_on_the_results": {"doubts": ["At charge −1 in cell 3, in PBEsol, a hole lies in the film, or in a new bond between its anions.", "At charge −1 in cell 3, in r²SCAN, r²SCAN+rVV10, HSE06 and DD-PBE0, much of the spin lies in the film, away from the guest."]}, "run_times": ["the guest's starting places, by geometry alone, 3 runs: 12 to 17 s each on 4 vCPUs (AMD EPYC).", "relaxations with a learned potential, and not DFT, 30 runs (145 atoms): 5 to 27 s each on one shared H100.", "relaxations at each charge, in r²SCAN at the searches' cutoff, in our DFT code, 3 runs (145 atoms): 203 to 284 s each on one H200.", "relaxations at each charge, in r²SCAN at the searches' cutoff, in our DFT code, 9 runs (145 atoms): 179 to 1,274 s each on 4 vCPUs (AMD EPYC, AMD EPYC 9755).", "relaxations of the film with the guest taken out, in r²SCAN at the searches' cutoff, in our DFT code, 7 runs (144 atoms): 97 to 428 s each on 4 vCPUs (AMD EPYC, AMD EPYC 9755).", "single points in r²SCAN, with the search for lower states, in our DFT code, 7 runs (144 atoms): 54 to 208 s each on 8 vCPUs (AMD EPYC, AMD EPYC 9755).", "single points in r²SCAN, then r²SCAN+rVV10, then PBEsol, with the search for lower states, in our DFT code, 15 runs (144 to 145 atoms): 31 to 283 s each on 8 vCPUs (AMD EPYC, AMD EPYC 9755).", "single points in HSE06, then DD-PBE0, with the search for lower states, in our DFT code, 11 runs (144 to 145 atoms): 13 to 47 s each on one H200.", "single points in HSE06, then DD-PBE0, with the search for lower states, in our DFT code, 4 runs (145 atoms): 24 to 30 s each on one H100.", "the free atom in r²SCAN, in our DFT code (1 atoms): 29 s on 8 vCPUs (AMD EPYC).", "the free atom in r²SCAN+rVV10, in our DFT code (1 atoms): 34 s on 8 vCPUs (AMD EPYC).", "the free atom in PBEsol, in our DFT code (1 atoms): 9 s on 8 vCPUs (AMD EPYC).", "the free atom in HSE06, in our DFT code (1 atoms): 70 s on 8 vCPUs (AMD EPYC).", "the free atom in DD-PBE0, in our DFT code (1 atoms): 63 s on 8 vCPUs (AMD EPYC).", "the guest's own crystal, relaxed in r²SCAN, in our DFT code (2 atoms): 16 s on 8 vCPUs (AMD EPYC).", "the guest's own crystal, relaxed in r²SCAN+rVV10, in our DFT code (2 atoms): 17 s on 8 vCPUs (AMD EPYC).", "the guest's own crystal, relaxed in PBEsol, in our DFT code (2 atoms): 9 s on 8 vCPUs (AMD EPYC)."]}